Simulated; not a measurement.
{"formula": "NaLi(NO3)2", "space_group": "C2/c", "property": "orbital make-up of the electronic states", "method": {"name": "r²SCAN, with Löwdin's projections of the states", "program": "our DFT code", "known_error": "In our tests on 61 crystals, our DFT code and VASP agreed within 0.05 eV on a centre and 1 point on a share nine times in ten, but another choice of orbitals often changes a share by 10 to 60% of itself, and typically moves a centre by 0.1 eV, or by 0.3 for an early metal's d and 0.7 for a metal's p."}, "notes": ["Our DFT code projects the states on free atoms' orbitals, made orthogonal by Löwdin's method, and our own script averages over energy, so counts and shares are approximate.", "A shell's centre is the mean energy of the middle 80% of its filled states, over all its element's atoms, and its marks are the means around their 10% and 90% points. Its count includes its share of the bonds, so a formally empty shell has one too.", "What a shell has below the lowest energy that is counted, as in the 2s bands of N, O and F, is left out, so its count can be short.", "Energies are from the valence-band top, and states are counted down to −12 eV. A shell may have gaps between its marks, so its centre is a mean and needn't be a level. Weight in a distant band can pull a mark far out, and the centre too.", "The shares of the highest filled and the lowest empty state are means over any states that are degenerate with them. Those within 0.3 eV can differ, since a flatter band nearby can outweigh that state.", "The rest of the states lies in shells that aren't named, such as most elements' outer s, or in no orbital, as between the atoms. Most metals' empty p shells aren't projected on, so their neighbours' counts and shares take in part of that weight.", "The remaining notes are on the crystal's structure and ground state.", "The gap in r²SCAN is typically 20 to 30% too narrow, by our tests."], "values": {"filled_shells": {"N 2p": {"electrons_per_atom": 1.8, "centre_eV": -7.72, "lower_mark_eV": -8.2, "upper_mark_eV": -7.1}, "O 2p": {"electrons_per_atom": 4.5, "centre_eV": -3.08, "lower_mark_eV": -8.2, "upper_mark_eV": -0.4}}, "shares_within_0.3_eV_of_the_valence_band_top_percent": {"O 2p": 99, "the rest": 1}, "shares_within_0.3_eV_of_the_conduction_band_bottom_percent": {"O 2p": 52, "N 2p": 40, "the rest": 8}, "shares_of_the_highest_filled_state_percent": {"O 2p": 100}, "shares_of_the_lowest_empty_state_percent": {"O 2p": 50, "N 2p": 40, "the rest": 10}}, "structure": {"cell": {"a": 8.09, "b": 9.611, "c": 5.961, "beta": 105.04}, "sites": [["Na", "4e", 0, 0.1261, 0.25], ["Li", "4e", 0, 0.5959, 0.25], ["N", "8f", 0.2507, 0.3566, 0.243], ["O", "8f", 0.1175, 0.4119, 0.118], ["O", "8f", 0.1357, 0.0696, 0.6335], ["O", "8f", 0.2333, 0.2732, 0.7543]], "relaxed_in": "r²SCAN", "starting_structure": "a calculated one from the Alexandria database"}, "ground_state": {"method": "r²SCAN", "program": "our DFT code", "energy_above_hull_meV_per_atom": 30, "magnetic_order": "none"}, "run_times": {"this_property": ["Our DFT code, r²SCAN single point with density of states (20 atoms, 80 k-points, 810-point k-mesh for the density of states): 13 s on 16 vCPUs (AMD EPYC)."]}}